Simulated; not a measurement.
{"material": "amorphous Hf₀.₈La₀.₂O₁.₉ on Si₃Ge", "family": "amorphous insulators on silicon, germanium and other cubic channels", "design": {"channel": "Si3Ge", "host": "Hf", "guest": "La", "share": 0.2, "nitrogen": 0}, "what": "one periodic stack of amorphous Hf₀.₈La₀.₂O₁.₉ and Si₃Ge(001), with two interfaces", "formula": "Hf32La8Ge24O92Si64", "method": "A stack is periodic, with two abrupt interfaces on Si₃Ge(001), and has no native oxide, interlayer, hydrogen or fixed charge. The insulator has just enough extra anions to take the electrons of the faces' cut bonds. The channel is an unstrained, ordered cell of eight atoms, and not a random alloy. The insulator was melted and quenched between the faces by the learned potential PET-MAD, with every mass set to 25 u, under restraints that keep the channel whole, its back bonds free of anions, the anions apart and the film unpolarised. Then r²SCAN relaxed it for up to about eight steps at one k-point, with the channel's inner planes held, and lined up the two sides by the potentials at their atoms. The insulator's edges are medians over 6 cells of the glass alone, which PET-MAD quenched and r²SCAN relaxed. They are from PBE0 with 1/ε∞ of exact exchange, in one snapshot of PET-MAD's zero-point and 300 K vibrations. The channel's edges are HSE06's at r²SCAN's lattice, with the valence edge raised as spin–orbit coupling raises r²SCAN's. The code is our DFT code, but for the channel's lattice and spin–orbit shift and the glass's ε∞, which are VASP's.", "check_against_measurements": {"summary": "This method failed its check, against internal photoemission from one group on 12 channels and photoemission from seven groups on silicon. Between channels, a change in the insulator's conduction edge over the channel's valence edge was 0.68 eV off (root mean square), where 0.5 was allowed and predicting no change gives 0.70. A change of insulator was 0.69 eV off for electrons, against 0.64, and 0.87 for holes, against 0.92. Without silica, both were about twice as far off as predicting no change. Against internal photoemission, the conduction edges of insulators other than silica lay 0.5 eV too low on silicon, on average, and 0.5 eV too high on germanium. Barriers for holes were 0.7 eV too high on average, and Al₂O₃'s and HfO₂'s on silicon 0.9 to 2.3 eV too high. Nine of the alloy channels weren't compared, SiGe among them. The channel's gap, which the barrier for electrons subtracts, is unchecked, as are the density, the permittivity and the bonds.", "properties": {}}, "caveats": ["The potential feels no long-range field, and it sets where the ions near the interface end up, and so the interface's dipole. Melting eight pairs again in r²SCAN moved their mean barriers by up to 0.7 eV, and the standard errors leave that out.", "A stack has a gap if r²SCAN gives it over 0.3 eV at its one k-point. The others are averaged in, and the mean is unsound if they are the majority.", "By our own rule, a cell is partly crystallised if its cations' strongest Bragg peak is over half a perfect crystal's. Glassy ones have 0.15 to 0.4 of it, and some lie between.", "The hybrid's gaps of these glasses can miss those of real films by about 2 eV either way. Silica's is 9.9 eV against a measured 8.9 (Afanas'ev and Stesmans, 2000)."], "against_photoemission": "This very pair wasn't compared. In the check's HfO₂ on Si, the insulator's conduction edge over the channel's valence edge is 0.65 eV below the median of 3 series of measurements (whose values span 0.1 eV), and the barrier for holes is 1.12 eV above the median of 6 series of measurements (whose values span 0.6 eV). In the check's Hf₀.₉Si₀.₁O₂ on Si, the insulator's conduction edge over the channel's valence edge is 0.25 eV below one group's measured value, and the barrier for holes is 0.63 eV above one group's measured value. This design may miss by another amount.", "this_stack": {"electron_barrier_ev": 2.107, "hole_barrier_ev": 3.199, "r2scan_gap_at_one_k_point_ev": 1.069}, "mean_of_all_stacks": {"electron_barrier_ev": 1.893, "hole_barrier_ev": 3.417, "percent_with_a_gap": 90.0}, "partly_crystallised": false, "strongest_bragg_peak_of_the_cations": 0.226, "mean_atom_of_the_channel_faces": {"bonds_to_insulator_anions": 2.0, "bonds_to_insulator_cations": 0.0, "bonds_along_the_face": 0.0, "share_with_under_four_bonds": 0.0}, "largest_force_left_ev_angstrom": 0.181, "quench_ps": 13.8, "structure_from_learned_potential": {"lattice_angstrom": [[10.99, 0.0, 0.0], [0.0, 10.99, 0.0], [0.0, 0.0, 30.899]], "sites_fractional": [["Si", 0.028, 0.0343, 0.4516], ["Si", 0.2404, 0.2323, 0.4464], ["Si", 0.9815, 0.4733, 0.4403], ["Si", 0.2795, 0.7773, 0.4523], ["Si", 0.4938, 0.9758, 0.4485], ["Si", 0.7726, 0.2728, 0.4464], ["Si", 0.5329, 0.5297, 0.4523], ["Si", 0.7461, 0.7309, 0.4473], ["Ge", 0.1298, 0.3669, 0.4], ["Si", 0.3842, 0.1224, 0.4043], ["Ge", 0.1282, 0.8787, 0.4069], ["Si", 0.3831, 0.6314, 0.4071], ["Ge", 0.6243, 0.3782, 0.4042], ["Si", 0.8834, 0.1308, 0.4036], ["Ge", 0.6308, 0.8688, 0.4027], ["Si", 0.8792, 0.6245, 0.4], ["Si", 0.0005, 0.2484, 0.355], ["Ge", 0.2533, 0.0014, 0.3577], ["Si", 0.0042, 0.7539, 0.358], ["Ge", 0.2564, 0.5052, 0.3587], ["Si", 0.5005, 0.2509, 0.3581], ["Ge", 0.7551, 0.0032, 0.3582], ["Si", 0.5005, 0.7489, 0.3571], ["Ge", 0.7498, 0.5015, 0.3557], ["Si", 0.1236, 0.1264, 0.3112], ["Si", 0.3764, 0.3736, 0.3112], ["Si", 0.1236, 0.6264, 0.3112], ["Si", 0.3764, 0.8736, 0.3112], ["Si", 0.6236, 0.1264, 0.3112], ["Si", 0.8764, 0.3736, 0.3112], ["Si", 0.6236, 0.6264, 0.3112], ["Si", 0.8764, 0.8736, 0.3112], ["Si", 0.9986, 0.0014, 0.2677], ["Si", 0.2514, 0.2486, 0.2677], ["Si", 0.9986, 0.5014, 0.2677], ["Si", 0.2514, 0.7486, 0.2677], ["Si", 0.4986, 0.0014, 0.2677], ["Si", 0.7514, 0.2486, 0.2677], ["Si", 0.4986, 0.5014, 0.2677], ["Si", 0.7514, 0.7486, 0.2677], ["Ge", 0.1236, 0.3736, 0.2233], ["Si", 0.3764, 0.1264, 0.2233], ["Ge", 0.1236, 0.8736, 0.2233], ["Si", 0.3764, 0.6264, 0.2233], ["Ge", 0.6236, 0.3736, 0.2233], ["Si", 0.8764, 0.1264, 0.2233], ["Ge", 0.6236, 0.8736, 0.2233], ["Si", 0.8764, 0.6264, 0.2233], ["Si", 0.9986, 0.2486, 0.1778], ["Ge", 0.2514, 0.0014, 0.1778], ["Si", 0.9986, 0.7486, 0.1778], ["Ge", 0.2514, 0.5014, 0.1778], ["Si", 0.4986, 0.2486, 0.1778], ["Ge", 0.7514, 0.0014, 0.1778], ["Si", 0.4986, 0.7486, 0.1778], ["Ge", 0.7514, 0.5014, 0.1778], ["Si", 0.1236, 0.1264, 0.1334], ["Si", 0.3764, 0.3736, 0.1334], ["Si", 0.1236, 0.6264, 0.1334], ["Si", 0.3764, 0.8736, 0.1334], ["Si", 0.6236, 0.1264, 0.1334], ["Si", 0.8764, 0.3736, 0.1334], ["Si", 0.6236, 0.6264, 0.1334], ["Si", 0.8764, 0.8736, 0.1334], ["Si", 0.0049, 0.9961, 0.0912], ["Si", 0.2556, 0.2463, 0.0871], ["Si", 0.0015, 0.498, 0.0891], ["Si", 0.2517, 0.7466, 0.0894], ["Si", 0.4983, 0.0046, 0.0875], ["Si", 0.7523, 0.2465, 0.0899], ["Si", 0.4997, 0.4988, 0.0934], ["Si", 0.7485, 0.7515, 0.0894], ["Ge", 0.1198, 0.366, 0.0429], ["Si", 0.387, 0.1307, 0.0385], ["Ge", 0.1253, 0.8686, 0.0447], ["Si", 0.3809, 0.6181, 0.0488], ["Ge", 0.6172, 0.3719, 0.049], ["Si", 0.8811, 0.1198, 0.0488], ["Ge", 0.6195, 0.875, 0.0431], ["Si", 0.8804, 0.6289, 0.0472], ["Si", 0.0106, 0.2191, 0.0005], ["Ge", 0.2332, 0.014, 0.9983], ["Si", 0.9863, 0.7584, 0.9999], ["Ge", 0.2735, 0.4764, 0.0009], ["Si", 0.4994, 0.2788, 0.9945], ["Ge", 0.7815, 0.9757, 0.0015], ["Si", 0.5064, 0.729, 0.0035], ["Ge", 0.7292, 0.5191, 0.0064], ["O", 0.1125, 0.1096, 0.6371], ["O", 0.7745, 0.0548, 0.9527], ["Hf", 0.4819, 0.5784, 0.8426], ["O", 0.2238, 0.6187, 0.7807], ["Hf", 0.9287, 0.8442, 0.5349], ["Hf", 0.9071, 0.9744, 0.8195], ["O", 0.2326, 0.5089, 0.9457], ["O", 0.1421, 0.6544, 0.8606], ["O", 0.9173, 0.9681, 0.6913], ["O", 0.4322, 0.24, 0.6794], ["Hf", 0.1968, 0.7277, 0.5628], ["Hf", 0.328, 0.5489, 0.7311], ["O", 0.0947, 0.8944, 0.573], ["Hf", 0.6837, 0.6598, 0.9185], ["La", 0.925, 0.2747, 0.806], ["O", 0.4526, 0.0175, 0.887], ["Hf", 0.0506, 0.0575, 0.7172], ["O", 0.4195, 0.7478, 0.8599], ["O", 0.631, 0.6989, 0.672], ["Hf", 0.6375, 0.0373, 0.76], ["O", 0.7575, 0.4895, 0.95], ["O", 0.0385, 0.5197, 0.4855], ["Hf", 0.3471, 0.2623, 0.5482], ["O", 0.2452, 0.1989, 0.915], ["La", 0.9732, 0.4944, 0.9152], ["O", 0.5606, 0.9998, 0.8176], ["O", 0.1755, 0.5371, 0.697], ["O", 0.3175, 0.5968, 0.5816], ["O", 0.1524, 0.6892, 0.6277], ["Hf", 0.731, 0.5417, 0.6695], ["Hf", 0.5198, 0.0773, 0.6559], ["O", 0.9403, 0.0994, 0.8659], ["O", 0.8457, 0.8721, 0.5872], ["O", 0.0995, 0.3731, 0.777], ["O", 0.3859, 0.5159, 0.6639], ["O", 0.603, 0.2791, 0.9575], ["O", 0.357, 0.0808, 0.5446], ["La", 0.9672, 0.8115, 0.6459], ["Hf", 0.8038, 0.2015, 0.673], ["O", 0.6391, 0.6853, 0.8507], ["O", 0.3285, 0.481, 0.8524], ["O", 0.5719, 0.02, 0.5939], ["Hf", 0.0242, 0.2709, 0.5993], ["O", 0.5505, 0.7558, 0.5576], ["Hf", 0.1717, 0.7849, 0.814], ["O", 0.8772, 0.1641, 0.6172], ["O", 0.0129, 0.6837, 0.5516], ["O", 0.4697, 0.9049, 0.6702], ["O", 0.1096, 0.1168, 0.9884], ["O", 0.8107, 0.7855, 0.4898], ["O", 0.6707, 0.0845, 0.6973], ["O", 0.9514, 0.2172, 0.7123], ["O", 0.1641, 0.2014, 0.564], ["O", 0.3866, 0.3861, 0.7545], ["O", 0.604, 0.5243, 0.61], ["La", 0.7119, 0.1936, 0.5616], ["Hf", 0.2764, 0.0459, 0.886], ["Hf", 0.6084, 0.5866, 0.5456], ["O", 0.8264, 0.3471, 0.8867], ["O", 0.4662, 0.3018, 0.8863], ["O", 0.3404, 0.0795, 0.6307], ["La", 0.4496, 0.717, 0.6313], ["O", 0.2194, 0.1721, 0.7219], ["Hf", 0.2515, 0.2196, 0.6602], ["O", 0.9945, 0.8132, 0.8022], ["O", 0.1282, 0.3821, 0.8774], ["O", 0.2983, 0.8713, 0.7805], ["O", 0.9436, 0.2697, 0.9572], ["O", 0.7185, 0.582, 0.7425], ["O", 0.5587, 0.0061, 0.4953], ["Hf", 0.5762, 0.8627, 0.8619], ["O", 0.3873, 0.8782, 0.467], ["O", 0.3195, 0.3445, 0.6113], ["Hf", 0.5032, 0.3729, 0.636], ["O", 0.8927, 0.6199, 0.6742], ["O", 0.8298, 0.3823, 0.6631], ["O", 0.0557, 0.6878, 0.9618], ["O", 0.6368, 0.2345, 0.6362], ["O", 0.651, 0.8556, 0.7571], ["Hf", 0.148, 0.4904, 0.8242], ["O", 0.9, 0.3292, 0.5561], ["La", 0.8334, 0.6675, 0.8176], ["O", 0.8467, 0.6495, 0.8933], ["La", 0.2471, 0.7403, 0.9213], ["O", 0.9618, 0.5038, 0.8302], ["O", 0.1127, 0.3459, 0.6539], ["O", 0.8808, 0.8531, 0.9846], ["La", 0.9938, 0.4384, 0.712], ["O", 0.8732, 0.3806, 0.4578], ["O", 0.1377, 0.1325, 0.4628], ["Hf", 0.6403, 0.3705, 0.9002], ["O", 0.3284, 0.864, 0.5789], ["O", 0.6403, 0.6342, 0.4669], ["O", 0.7939, 0.0846, 0.7866], ["O", 0.7681, 0.8781, 0.842], ["O", 0.382, 0.3617, 0.9768], ["O", 0.1828, 0.9017, 0.8641], ["Hf", 0.2118, 0.5133, 0.6306], ["O", 0.5538, 0.2217, 0.7816], ["Hf", 0.213, 0.0274, 0.5862], ["Hf", 0.4847, 0.9333, 0.5482], ["O", 0.7813, 0.3507, 0.7612], ["O", 0.2282, 0.7336, 0.4985], ["O", 0.6755, 0.1843, 0.8784], ["O", 0.4436, 0.0512, 0.735], ["O", 0.9749, 0.9894, 0.4976], ["O", 0.5485, 0.534, 0.9054], ["O", 0.0795, 0.4568, 0.5851], ["O", 0.2529, 0.9583, 0.9446], ["O", 0.514, 0.3021, 0.5693], ["Hf", 0.3644, 0.206, 0.7613], ["O", 0.6149, 0.4357, 0.8309], ["O", 0.7808, 0.563, 0.5442], ["O", 0.1723, 0.9204, 0.6982], ["O", 0.3043, 0.2992, 0.4878], ["O", 0.0349, 0.0597, 0.7806], ["O", 0.4115, 0.7572, 0.9664], ["Hf", 0.6144, 0.4092, 0.7639], ["O", 0.5966, 0.4281, 0.6952], ["O", 0.6249, 0.6445, 0.987], ["O", 0.5041, 0.4942, 0.5029], ["O", 0.6319, 0.8298, 0.9209], ["O", 0.3993, 0.7195, 0.7145], ["O", 0.7178, 0.2219, 0.4905], ["Hf", 0.8389, 0.1714, 0.9114], ["Hf", 0.5863, 0.7085, 0.7337], ["Hf", 0.9513, 0.5039, 0.5406], ["O", 0.4975, 0.5847, 0.7749], ["Hf", 0.5171, 0.1582, 0.8475], ["O", 0.3351, 0.1576, 0.8233], ["Hf", 0.3366, 0.9004, 0.7201], ["Hf", 0.2969, 0.3669, 0.9055]]}, "structure_after_r2scan": {"lattice_angstrom": [[10.99, 0.0, 0.0], [0.0, 10.99, 0.0], [0.0, 0.0, 30.899]], "sites_fractional": [["Si", 0.0214, 0.0338, 0.4486], ["Si", 0.2327, 0.2319, 0.4436], ["Si", 0.9776, 0.4729, 0.4378], ["Si", 0.2745, 0.7785, 0.4496], ["Si", 0.4863, 0.9797, 0.4461], ["Si", 0.7691, 0.2734, 0.4426], ["Si", 0.5265, 0.5293, 0.4482], ["Si", 0.7403, 0.7324, 0.4443], ["Ge", 0.1258, 0.3683, 0.398], ["Si", 0.3801, 0.1257, 0.403], ["Ge", 0.123, 0.8782, 0.4058], ["Si", 0.3788, 0.633, 0.4054], ["Ge", 0.6201, 0.3783, 0.4022], ["Si", 0.8804, 0.1312, 0.4017], ["Ge", 0.626, 0.8723, 0.4015], ["Si", 0.8776, 0.6266, 0.3993], ["Si", 0.9989, 0.2473, 0.3537], ["Ge", 0.2516, 0.0008, 0.3569], ["Si", 0.0027, 0.7533, 0.3569], ["Ge", 0.2553, 0.5051, 0.3573], ["Si", 0.4986, 0.2503, 0.3566], ["Ge", 0.7539, 0.0031, 0.3569], ["Si", 0.4993, 0.7489, 0.356], ["Ge", 0.7493, 0.5018, 0.3549], ["Si", 0.1236, 0.1264, 0.3112], ["Si", 0.3764, 0.3736, 0.3112], ["Si", 0.1236, 0.6264, 0.3112], ["Si", 0.3764, 0.8736, 0.3112], ["Si", 0.6236, 0.1264, 0.3112], ["Si", 0.8764, 0.3736, 0.3112], ["Si", 0.6236, 0.6264, 0.3112], ["Si", 0.8764, 0.8736, 0.3112], ["Si", 0.9986, 0.0014, 0.2677], ["Si", 0.2514, 0.2486, 0.2677], ["Si", 0.9986, 0.5014, 0.2677], ["Si", 0.2514, 0.7486, 0.2677], ["Si", 0.4986, 0.0014, 0.2677], ["Si", 0.7514, 0.2486, 0.2677], ["Si", 0.4986, 0.5014, 0.2677], ["Si", 0.7514, 0.7486, 0.2677], ["Ge", 0.1236, 0.3736, 0.2233], ["Si", 0.3764, 0.1264, 0.2233], ["Ge", 0.1236, 0.8736, 0.2233], ["Si", 0.3764, 0.6264, 0.2233], ["Ge", 0.6236, 0.3736, 0.2233], ["Si", 0.8764, 0.1264, 0.2233], ["Ge", 0.6236, 0.8736, 0.2233], ["Si", 0.8764, 0.6264, 0.2233], ["Si", 0.9986, 0.2486, 0.1778], ["Ge", 0.2514, 0.0014, 0.1778], ["Si", 0.9986, 0.7486, 0.1778], ["Ge", 0.2514, 0.5014, 0.1778], ["Si", 0.4986, 0.2486, 0.1778], ["Ge", 0.7514, 0.0014, 0.1778], ["Si", 0.4986, 0.7486, 0.1778], ["Ge", 0.7514, 0.5014, 0.1778], ["Si", 0.1236, 0.1264, 0.1334], ["Si", 0.3764, 0.3736, 0.1334], ["Si", 0.1236, 0.6264, 0.1334], ["Si", 0.3764, 0.8736, 0.1334], ["Si", 0.6236, 0.1264, 0.1334], ["Si", 0.8764, 0.3736, 0.1334], ["Si", 0.6236, 0.6264, 0.1334], ["Si", 0.8764, 0.8736, 0.1334], ["Si", 0.003, 0.9976, 0.0906], ["Si", 0.2531, 0.2485, 0.0866], ["Si", 0.9996, 0.4991, 0.0885], ["Si", 0.2497, 0.7476, 0.0894], ["Si", 0.4972, 0.0056, 0.0873], ["Si", 0.7507, 0.2478, 0.0896], ["Si", 0.4984, 0.4994, 0.0929], ["Si", 0.7463, 0.7521, 0.0889], ["Ge", 0.1159, 0.3671, 0.0411], ["Si", 0.3834, 0.1315, 0.0377], ["Ge", 0.1218, 0.8677, 0.0437], ["Si", 0.3768, 0.6183, 0.0484], ["Ge", 0.6149, 0.3722, 0.0476], ["Si", 0.8776, 0.1209, 0.0478], ["Ge", 0.6155, 0.8755, 0.0422], ["Si", 0.8759, 0.6281, 0.0457], ["Si", 0.0063, 0.2181, 0.9988], ["Ge", 0.2283, 0.0163, 0.9983], ["Si", 0.9801, 0.7595, 0.9988], ["Ge", 0.2706, 0.478, 0.0], ["Si", 0.494, 0.2804, 0.9937], ["Ge", 0.7776, 0.9766, 0.0011], ["Si", 0.4984, 0.7305, 0.0027], ["Ge", 0.7216, 0.5213, 0.0048], ["O", 0.097, 0.1179, 0.6367], ["O", 0.7633, 0.0526, 0.9516], ["Hf", 0.4729, 0.5814, 0.8384], ["O", 0.2097, 0.6279, 0.7789], ["Hf", 0.9154, 0.8475, 0.5332], ["Hf", 0.8913, 0.9833, 0.8159], ["O", 0.2296, 0.5144, 0.9448], ["O", 0.1317, 0.6621, 0.859], ["O", 0.8947, 0.9996, 0.6822], ["O", 0.419, 0.2482, 0.676], ["Hf", 0.1851, 0.736, 0.5601], ["Hf", 0.3101, 0.5559, 0.7284], ["O", 0.0755, 0.9007, 0.5714], ["Hf", 0.6666, 0.6643, 0.9173], ["La", 0.9184, 0.2866, 0.81], ["O", 0.4484, 0.0241, 0.8836], ["Hf", 0.0397, 0.0667, 0.7132], ["O", 0.4066, 0.7507, 0.8544], ["O", 0.6274, 0.6833, 0.6686], ["Hf", 0.6215, 0.0366, 0.755], ["O", 0.7426, 0.4885, 0.9483], ["O", 0.0369, 0.5139, 0.4833], ["Hf", 0.3235, 0.2655, 0.546], ["O", 0.2373, 0.2056, 0.9124], ["La", 0.9615, 0.498, 0.9145], ["O", 0.5441, 0.0028, 0.8124], ["O", 0.1567, 0.5513, 0.6943], ["O", 0.3021, 0.6057, 0.5804], ["O", 0.1282, 0.6948, 0.6233], ["Hf", 0.7237, 0.5252, 0.6509], ["Hf", 0.5033, 0.0809, 0.6525], ["O", 0.9236, 0.102, 0.8641], ["O", 0.8298, 0.8596, 0.5865], ["O", 0.0779, 0.3856, 0.776], ["O", 0.3739, 0.5191, 0.6616], ["O", 0.5922, 0.2758, 0.9547], ["O", 0.3331, 0.0844, 0.5408], ["La", 0.95, 0.8137, 0.6442], ["Hf", 0.7997, 0.1761, 0.6665], ["O", 0.6267, 0.6889, 0.8488], ["O", 0.3195, 0.4855, 0.8497], ["O", 0.5552, 0.0264, 0.5898], ["Hf", 0.9982, 0.2826, 0.5987], ["O", 0.5342, 0.762, 0.553], ["Hf", 0.163, 0.7943, 0.8126], ["O", 0.8616, 0.1547, 0.6075], ["O", 0.0043, 0.6902, 0.5438], ["O", 0.4481, 0.9074, 0.6623], ["O", 0.1044, 0.1158, 0.9853], ["O", 0.7981, 0.7884, 0.4877], ["O", 0.6558, 0.0785, 0.6918], ["O", 0.9396, 0.2231, 0.7056], ["O", 0.1432, 0.2104, 0.5637], ["O", 0.3435, 0.387, 0.7486], ["O", 0.5863, 0.5222, 0.6013], ["La", 0.6938, 0.2002, 0.5572], ["Hf", 0.2725, 0.0497, 0.8867], ["Hf", 0.6005, 0.5985, 0.5383], ["O", 0.8171, 0.3479, 0.8856], ["O", 0.4568, 0.3045, 0.8826], ["O", 0.3248, 0.0912, 0.6269], ["La", 0.4454, 0.7177, 0.6278], ["O", 0.2063, 0.1703, 0.7186], ["Hf", 0.2357, 0.2289, 0.6579], ["O", 0.9854, 0.8236, 0.8003], ["O", 0.1208, 0.3886, 0.876], ["O", 0.2798, 0.8812, 0.7752], ["O", 0.9365, 0.2669, 0.9555], ["O", 0.7096, 0.5945, 0.7568], ["O", 0.5462, 0.0127, 0.4933], ["Hf", 0.5634, 0.8674, 0.8585], ["O", 0.3799, 0.8819, 0.4637], ["O", 0.3031, 0.3534, 0.6083], ["Hf", 0.4851, 0.3729, 0.6312], ["O", 0.872, 0.6135, 0.6675], ["O", 0.8336, 0.3702, 0.6492], ["O", 0.0471, 0.6907, 0.9594], ["O", 0.6248, 0.2382, 0.6332], ["O", 0.6322, 0.8569, 0.749], ["Hf", 0.1384, 0.4995, 0.8232], ["O", 0.8847, 0.3374, 0.552], ["La", 0.8258, 0.6746, 0.8185], ["O", 0.8314, 0.6543, 0.8945], ["La", 0.237, 0.7435, 0.9206], ["O", 0.9525, 0.5089, 0.8329], ["O", 0.1013, 0.356, 0.6519], ["O", 0.8776, 0.8564, 0.9828], ["La", 0.9727, 0.44, 0.7087], ["O", 0.8656, 0.3841, 0.4544], ["O", 0.1318, 0.1311, 0.4599], ["Hf", 0.6294, 0.3727, 0.8985], ["O", 0.3108, 0.8711, 0.577], ["O", 0.6349, 0.6336, 0.4637], ["O", 0.7768, 0.0874, 0.7816], ["O", 0.7517, 0.8849, 0.8374], ["O", 0.3787, 0.365, 0.9752], ["O", 0.179, 0.9091, 0.8627], ["Hf", 0.1949, 0.5225, 0.6289], ["O", 0.542, 0.2295, 0.7759], ["Hf", 0.1931, 0.0346, 0.5848], ["Hf", 0.4648, 0.9403, 0.5453], ["O", 0.79, 0.3649, 0.7593], ["O", 0.224, 0.7358, 0.4961], ["O", 0.6661, 0.1874, 0.8748], ["O", 0.4307, 0.0535, 0.7277], ["O", 0.965, 0.9892, 0.4941], ["O", 0.5354, 0.535, 0.9022], ["O", 0.0619, 0.466, 0.5834], ["O", 0.2529, 0.9613, 0.9442], ["O", 0.4923, 0.2995, 0.5671], ["Hf", 0.3539, 0.2103, 0.7575], ["O", 0.6083, 0.4364, 0.8285], ["O", 0.7728, 0.5729, 0.5449], ["O", 0.1518, 0.9201, 0.6939], ["O", 0.2922, 0.3025, 0.4849], ["O", 0.0167, 0.0673, 0.7762], ["O", 0.4082, 0.7552, 0.9636], ["Hf", 0.6242, 0.4197, 0.7623], ["O", 0.6084, 0.4409, 0.6919], ["O", 0.6185, 0.6485, 0.9856], ["O", 0.4975, 0.4945, 0.4989], ["O", 0.6185, 0.835, 0.9174], ["O", 0.3912, 0.7246, 0.7115], ["O", 0.7114, 0.2203, 0.4859], ["Hf", 0.8249, 0.1715, 0.911], ["Hf", 0.5819, 0.6994, 0.7299], ["Hf", 0.9425, 0.5096, 0.5371], ["O", 0.4799, 0.5773, 0.7704], ["Hf", 0.5085, 0.1641, 0.8427], ["O", 0.3273, 0.1633, 0.8194], ["Hf", 0.3209, 0.9017, 0.7148], ["Hf", 0.2906, 0.3729, 0.9035]]}, "definitions": "The barrier for holes is the channel's valence edge less the insulator's, and that for electrons is the insulator's conduction edge less the channel's. By our own rule, the glass's valence edge passes over one filled level for every 20 anions, which in oxides usually puts it 0.2 to 0.7 eV under the highest, and with nitrogen can put it further. Its conduction edge passes over up to as many empty levels that are spread over fewer than ten atoms.", "run_times": ["r²SCAN and HSE06 on the channel's crystal in our DFT code (8 atoms): 120 s on 16 vCPUs (Intel Xeon).", "melt, quench and vibrations of the glass with PET-MAD, 6 runs (87 atoms): 775 to 842 s each on 4 vCPUs (Intel Xeon).", "r²SCAN relaxation of the glass in our DFT code, 6 runs (87 atoms): 113 to 552 s each on 16 vCPUs (AMD EPYC, Intel Xeon).", "levels of the glass in our DFT code, once with HSE06 and twice with dielectric-dependent PBE0, 6 runs (87 atoms): 281 to 565 s each on 16 vCPUs (AMD EPYC).", "melt and quench of the insulator on the channel with PET-MAD, 10 runs (220 atoms): 665 to 1,392 s each on 16 vCPUs (AMD EPYC, Intel Xeon).", "r²SCAN relaxation of the stack in our DFT code, 10 runs (220 atoms): 301 to 466 s each on 16 vCPUs (AMD EPYC, Intel Xeon)."]}